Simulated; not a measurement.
{"formula": "CdBeSe2", "space_group": "Pna2_1", "property": "point defect", "of": {"defect": "Be vacancy"}, "method": {"name": "HSE06 supercell at one k-point, with the atoms held where r²SCAN left them after a search in PBEsol, and corrected for its size", "program": "VASP 6.6.1, with our DFT code for the band gap and the permittivities, and pydefect 0.10.1 for the correction", "known_error": "This sort of defect wasn't checked systematically, but donors' levels deeper than 0.1 eV were 0.3 eV from measured ones on average, and anion vacancies' 0.5 eV; it binds localised holes less deeply than our study in r²SCAN, by up to 2 eV in the widest gaps."}, "notes": ["Charges from +4 to −2 were calculated, in a supercell of 64 atoms whose images lie 12.4 Å apart. There, at one mean-value k-point, away from Γ, VASP relaxed 44 defect structures with PBEsol, and then, with r²SCAN, the best at each charge that the defect held. A relaxation stops, often at its first step in the second functional, once it is predicted to gain under 4 meV more in the first or 8 meV in the second, and that gain is counted. One that runs out of steps may have up to 50 meV left. The size correction (after Kumagai and Oba) uses a static permittivity of 9.0 to 9.7 by axis.", "Only the nearest neighbours are listed, so longer bonds may be left out.", "The remaining notes are on the crystal's structure and ground state.", "The gap in r²SCAN is typically 20 to 30% too narrow, by our tests."], "caution": "Some of these results are doubtful; see the notes after them.", "values": {"host_band_gap_eV": 2.81, "stable_charges": [0, -2], "further_charges_may_be_stable": true, "transition_levels": [{"charges": "0/-2", "above_valence_band_eV": 1.02, "below_conduction_band_eV": 1.8}]}, "structure": {"cell": {"a": 6.785, "b": 8.032, "c": 6.525}, "sites": [["Cd", "4a", 0.0887, 0.1227, 0], ["Be", "4a", 0.0719, 0.6258, 0.0014], ["Se", "4a", 0.0534, 0.5982, 0.6575], ["Se", "4a", 0.109, 0.1518, 0.5961]], "relaxed_in": "r²SCAN", "starting_structure": "a calculated one from the Alexandria database"}, "ground_state": {"method": "r²SCAN", "program": "our DFT code", "energy_above_hull_meV_per_atom": 26, "magnetic_order": "none"}, "notes_on_the_results": {"notes": ["VASP then ran HSE06 on four of the defect's structures and on the perfect cell, with the atoms held. Those are the states that were stable in r²SCAN or might become so, and the hybrid hasn't tested any other charge. The valence-band top is the perfect cell's highest level, moved by r²SCAN's step from its k-point to the true top, and the gap of 2.8 eV is HSE06's by our DFT code.", "As the Fermi level rises through the gap, the defect's charge goes from 0 to −2. (0/−2) lies 1.02 eV above the valence-band top and 1.80 eV below the conduction-band bottom. It takes more than one electron at once, but there the charge −1 lies 0.03 eV higher, so near that a negative U isn't shown. No positive state was found to be stable in the gap.", "Counting from the valence-band top, the study from r²SCAN's energies, in the same gap, has (0/−1) unsettled at 0.67 eV; (−1/−2) at 1.25 eV. That study's energy at a charge of −1 isn't plain r²SCAN's, whose self-interaction tends to spread a carrier. The trapped hole's energy is taken from its orbital, as calculated in the same structure without that carrier.", "At a charge of −2, its 4 nearest Se (at first 2.24 to 2.26 Å away) move by under 0.05 Å on average. At a charge of 0, one Se atom nearby moves 1.0 Å towards the site, and then has 1 Se at 2.42 Å and 2 Cd at 2.69 Å.", "With self-interaction taken out, the study in r²SCAN traps a hole 1.25 eV from the valence-band top, at a charge of −1. Methods can differ by half an eV or more on such a carrier, even on one structure.", "At a charge of 0 or above, the vacancy's holes can bond the anions around it in many ways. So further starting structures brought those anions together, or moved one towards the empty site. The most promising new structures, if any, were also relaxed in r²SCAN, and count where it finds them clearly lower. A still lower one isn't ruled out. At a charge of +2, r²SCAN's own state would be stable. It is left out, since this method can't put a further hole's energy on the same footing as the trapped first one's, so the defect may well turn positive.", "HSE06 often makes so wide a gap too narrow, by a few tenths of an eV or, in the widest, by over 2 eV, so levels may lie further from one edge or both than is given, and one just inside the true gap may be missed."]}, "run_times": {"this_property": ["Our DFT code, r²SCAN single point (16 atoms, 36 k-points): 16 s on 4 vCPUs (AMD EPYC).", "Our DFT code, HSE06 single point (16 atoms, 36 k-points): 1.8 min on 16 vCPUs (AMD EPYC).", "Our DFT code, r²SCAN single point with band energies (16 atoms, 54 k-points, bands at 4 k-points): 22 s on 4 vCPUs (AMD EPYC).", "Our DFT code, r²SCAN DFPT Γ-point phonons, permittivity and Born charges with their ground state (16 atoms, 48 k-points, further k-points of its own for the field's response): 2.9 min on 16 vCPUs (AMD EPYC).", "pydefect, finite-size charge corrections, 50 runs: 1 to 3 s each on 4 vCPUs, summing to 2.0 min.", "Its runs, timed or not, include those on the perfect crystal, and the semilocal search for the defect's structures."]}}